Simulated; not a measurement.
{"formula": "RbDy2CuSe4", "space_group": "Cmcm", "property": "electronic permittivity and Born charges", "method": {"name": "HSE06 perturbation theory, with the ions held, on the structure from r²SCAN+rVV10", "program": "our DFT code", "known_error": "In our tests of HSE06 on 19 crystals without moments, the electronic permittivity was typically 2% from the measured one, and at worst 35% too low, but no tested crystal had 4f in the core."}, "notes": ["The indices and the reflectance, at normal incidence, hold well below the gap and above the vibrations, and the polarisability is by Clausius and Mossotti's relation. A single permittivity is a mean over directions, and the single index and the reflectance follow from the mean electronic permittivity. The principal indices are listed lowest first, and the birefringence is their spread.", "Tensors have x along a and y in the plane of a and b, and a Born tensor is that of the atom at its site's listed position, with a row for each direction of the field. An element's sites are numbered in the structure's order.", "The structure's stability wasn't tested in HSE06.", "The remaining notes are on the crystal's structure and ground state.", "Dy is calculated as trivalent, with its 4f electrons held in the core, so their moment and levels are left out. Its PAW file is pslibrary's, regenerated with an added f projector that was set by agreement with VASP.", "r²SCAN+rVV10 puts Cu's and Ag's filled d levels too high, so such a compound's gap is typically 0.6 to 1.1 eV too narrow, and can close."], "caution": "Some of these results are doubtful; see the notes after them.", "values": {"electronic_permittivity": 6.15, "refractive_index": 2.48, "principal_refractive_indices": [2.374, 2.523, 2.538], "birefringence": 0.164, "reflectance_below_the_gap": 0.181, "electronic_polarisability_Å3_per_formula_unit": 31.0, "electronic_permittivity_tensor": [[6.37, 0, 0], [0, 5.64, 0], [0, 0, 6.44]], "born_charges_e": [{"site": "Rb", "mean": 1.25, "tensor": [[1.07, 0, 0], [0, 1.51, 0], [0, 0, 1.17]]}, {"site": "Dy", "mean": 3.96, "tensor": [[4.25, 0, 0], [0, 3.49, 0], [0, 0.36, 4.13]]}, {"site": "Cu", "mean": 0.55, "tensor": [[0.63, 0, 0], [0, 0.49, 0], [0, 0, 0.54]]}, {"site": "Se1", "mean": -2.79, "tensor": [[-3.64, 0, 0], [0, -3.11, 0.98], [0, 0.83, -1.63]]}, {"site": "Se2", "mean": -2.21, "tensor": [[-1.65, 0, 0], [0, -1.43, 0], [0, 0, -3.55]]}, {"site": "Se3", "mean": -2.36, "tensor": [[-2.46, 0, 0], [0, -2.22, 0.42], [0, 0.57, -2.39]]}]}, "structure": {"cell": {"a": 4.098, "b": 14.102, "c": 14.247}, "sites": [["Rb", "4c", 0, 0.1102, 0.25], ["Dy", "8f", 0, 0.3657, 0.0635], ["Cu", "4c", 0, 0.837, 0.25], ["Se", "4a", 0, 0, 0], ["Se", "4c", 0, 0.4302, 0.25], ["Se", "8f", 0, 0.2632, 0.6102]], "relaxed_in": "r²SCAN+rVV10", "starting_structure": "a measured one from the Crystallography Open Database"}, "ground_state": {"method": "r²SCAN+rVV10", "program": "our DFT code", "energy_above_hull_meV_per_atom": 0, "magnetic_order_without_4f_moments": "none"}, "notes_on_the_results": {"notes": ["The field's k-mesh was a little too coarse. So HSE06's response is corrected by two thirds of the change that r²SCAN shows from that mesh to a converged one, since HSE06's electronic permittivity changed by about that share in our tests. Uncorrected, the mean electronic permittivity is 6.03.", "Where the gap without exact exchange is narrow or closed, as it is here, HSE06's electronic permittivity can be far off."]}, "run_times": {"this_property": ["Our DFT code, HSE06 single point (16 atoms, 24 k-points): 3.0 min on 16 vCPUs (Intel Xeon).", "Our DFT code, HSE06 DFPT permittivity and Born charges with their ground state (16 atoms, 24 k-points): 15 min on 32 vCPUs (Intel Xeon).", "Our DFT code, r²SCAN DFPT permittivity and Born charges with their ground state, 2 runs (16 atoms): 2.6 min (24 k-points) and 12 min (80 k-points, 384-point k-mesh for the field's response in a reduced basis) on 16 vCPUs.", "Together these used 13 vCPU-hours."]}}